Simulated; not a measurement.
{"formula": "LiMg2InSe4", "space_group": "Pmn2_1", "property": "point defect", "of": {"defect": "Sn on In's site"}, "method": {"name": "HSE06 supercell at one k-point, with the atoms held where r²SCAN+rVV10 left them after a search in PBEsol, and corrected for its size", "program": "VASP 6.6.1, with our DFT code for the band gap and the permittivities, and pydefect 0.10.1 for the correction"}, "notes": ["Charges from +1 to −1 were calculated, in a supercell of 48 atoms whose images lie 9.9 Å apart. There, at one mean-value k-point, away from Γ, VASP relaxed nine defect structures with PBEsol, and then, with r²SCAN+rVV10, the best at each charge that the defect held. A relaxation stops, often at its first step in the second functional, once it is predicted to gain under 4 meV more in the first or 8 meV in the second, and that gain is counted. One that runs out of steps may have up to 50 meV left. The size correction (after Kumagai and Oba) uses a static permittivity of 7.0 to 7.6 by axis.", "Only the nearest neighbours are listed, so longer bonds may be left out.", "The remaining notes are on the crystal's structure and ground state.", "The gap in r²SCAN+rVV10 is typically 20 to 30% too narrow, by our tests."], "caution": "Some of these results are doubtful; see the notes after them.", "structure": {"cell": {"a": 8.431, "b": 7.248, "c": 6.813}, "sites": [["Li", "2a", 0, 0.1624, 0], ["Mg", "4b", 0.2486, 0.3324, 0.4988], ["In", "2a", 0, 0.8309, 0.4977], ["Se", "2a", 0, 0.1668, 0.6269], ["Se", "2a", 0, 0.8313, 0.1171], ["Se", "4b", 0.246, 0.3326, 0.1211]], "relaxed_in": "r²SCAN+rVV10", "starting_structure": "a calculated one from the Alexandria database"}, "values": {"host_band_gap_eV": 3.11, "stable_charges": [1, 0, -1], "transition_levels": [{"charges": "+1/0", "above_valence_band_eV": 2.19, "below_conduction_band_eV": 0.92}, {"charges": "0/-1", "above_valence_band_eV": 2.49, "below_conduction_band_eV": 0.62}]}, "ground_state": {"method": "r²SCAN+rVV10", "program": "our DFT code", "energy_above_hull_meV_per_atom": 13, "magnetic_order": "none"}, "notes_on_the_results": {"notes": ["VASP then ran HSE06 on three of the defect's structures and on the perfect cell, with the atoms held. Those are the states that were stable in r²SCAN or might become so, and the hybrid hasn't tested any other charge. The valence-band top is the perfect cell's highest level, moved by r²SCAN's step from its k-point to the true top, and the gap of 3.1 eV is HSE06's by our DFT code.", "As the Fermi level rises through the gap, the defect's charge goes from +1 to 0, then −1. (+1/0) lies 2.19 eV above the valence-band top and 0.92 eV below the conduction-band bottom. (0/−1) lies 2.49 eV above the valence-band top and 0.62 eV below the conduction-band bottom.", "Counting from the valence-band top, the study from r²SCAN+rVV10's energies, in the same gap, has (+1/0) at 2.06 eV; (0/−1) at 2.45 eV.", "At a charge of +1, it has 4 Se at 2.54 Å, where In had 4 Se at 2.59 Å. At a charge of 0, with one unpaired electron and 94% of the atoms' spin on one Sn and four Se, it has 4 Se at 2.68 Å, where In had 4 Se at 2.59 Å. At a charge of −1, it has 4 Se at 2.82 to 3.01 Å, where In had 4 Se at 2.59 Å.", "HSE06 often makes so wide a gap too narrow, by a few tenths of an eV or, in the widest, by over 2 eV, so levels may lie further from one edge or both than is given, and one just inside the true gap may be missed."], "on_the_method": {"known_error": "Twenty donors' levels were 0.13 eV from measured ones on average, but the eight deeper than 0.1 eV were 0.3 off and the worst 1.2."}}, "run_times": {"this_property": ["Our DFT code, r²SCAN single point, 2 runs (16 atoms): 16 s (24 k-points) and 33 s (96 k-points) on 4 vCPUs (Intel Xeon).", "Our DFT code, r²SCAN single point with band energies (16 atoms, 24 k-points, bands at 54 k-points): 28 s on 16 vCPUs (Intel Xeon).", "Our DFT code, r²SCAN single point with band energies, 2 runs (16 atoms, bands at 4 k-points): 20 s (24 k-points) and 26 s (54 k-points) on 4 vCPUs (Intel Xeon).", "Our DFT code, HSE06 single point with band energies (16 atoms, 36 k-points, bands at 2 k-points): 3.5 min on 16 vCPUs (Intel Xeon).", "Our DFT code, r²SCAN DFPT Γ-point phonons, permittivity and Born charges with their ground state (16 atoms, 36 k-points, further k-points of its own for the field's response): 2.1 min on 16 vCPUs (Intel Xeon).", "pydefect, finite-size charge corrections, 10 runs: 2 to 3 s each on 4 vCPUs (AMD EPYC), summing to 27 s.", "Its runs, timed or not, include those on the perfect crystal, and the semilocal search for the defect's structures."]}}